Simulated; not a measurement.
{"formula": "RbEu2F7", "space_group": "Cmmm", "property": "magnetic ground state among collinear orders", "method": {"name": "r²SCAN", "program": "dft", "known_error": "On compounds whose moments are Eu's in our tests, it told rightly whether a magnet has a net moment or is an antiferromagnet in 40 of 65, gave a net moment to 25 of the 51 antiferromagnets, and gave moments to all 6 that have no magnetic order."}, "notes": ["The moments are spins alone, and a site's is that within a sphere whose radius is about 0.4 of its atom's shortest bond.", "r²SCAN puts Eu's filled 4f levels too high, which narrows the gap of a compound of divalent Eu or closes it, and its volume can be 5% too small. It also binds trivalent Eu too weakly, by about 0.6 eV for each Eu atom beyond its usual error, in our test against measurement.", "Beside the open 4f shell of trivalent Ce, Eu or Yb, the gap in r²SCAN usually opens at the 4f levels, and was 4 to 8 times too narrow in our tests on five oxides."], "caution": "Some of these results are doubtful; see the notes after them.", "structure": {"cell": {"a": 7.144, "b": 11.596, "c": 4.458}, "sites": [["Rb", "2a", 0, 0, 0], ["Eu", "4j", 0, 0.3075, 0.5], ["F", "2c", 0.5, 0, 0.5], ["F", "4i", 0, 0.2853, 0], ["F", "8q", 0.1896, 0.1444, 0.5]], "relaxed_in": "r²SCAN", "starting_structure": "a calculated one, made by putting other elements into a structure from the Materials Project or the Crystallography Open Database and relaxing it with the learned potential PET-OMat"}, "values": {"magnetic_order": "ferrimagnetic", "kind_of_order_is_decided_in_this_method": false, "net_moment_μB_per_formula_unit": 0.0, "site_moments_μB": {"Eu": [5.86, -5.86]}, "list_of_orders_from_another_structure_or_filling": [{"order": "the ground state's order (spins opposed in half of the Eu–Eu pairs at 3.82 Å, all at 4.42 Å and all at 4.49 Å)", "energy_meV_per_magnetic_atom": -74}, {"order": "spins opposed in all of the Eu–Eu pairs at 3.82 Å, all at 4.42 Å and none at 4.49 Å", "energy_meV_per_magnetic_atom": -3.1}, {"order": "spins opposed in all of the Eu–Eu pairs at 3.82 Å, all at 4.42 Å and all at 4.49 Å", "energy_meV_per_magnetic_atom": -3.0}, {"order": "spins opposed in half of the Eu–Eu pairs at 3.82 Å, all at 4.42 Å and none at 4.49 Å", "energy_meV_per_magnetic_atom": -2.9}, {"order": "parallel spins", "energy_meV_per_magnetic_atom": 0}]}, "ground_state": {"method": "r²SCAN", "program": "dft", "energy_above_hull_meV_per_atom": 58}, "notes_on_the_results": {"notes": ["By their coarse meshes of k-points, the list's energies can be several meV off.", "The runs in the list of orders had another structure, spin state or filling of the orbitals than the ground state, so their energies don't measure the coupling of its spins.", "Its Eu has a moment of about 6 μB, which marks it as trivalent, or nearly so. The real trivalent ion has no moment in its ground state, since its orbital moment, which is left out here, cancels its spin. r²SCAN also puts its one empty majority-spin 4f level at or just above the Fermi level, which closes any real gap or makes it far too narrow.", "The magnetic order is undecided, since the states that were compared may fill their orbitals differently. The values are for the one that ends lowest. Its opposed Eu moments are equal, as in an antiferromagnet, and it counts as ferrimagnetic only because the cell that was calculated lacks the symmetry that relates their sites in the structure that is given. Spins are opposed in half of the Eu–Eu pairs at 3.81 Å and in all at 4.46 Å. The pairs that F bridges at over 140° are Eu–F–Eu at 4.46 Å (167 to 180°), all opposed.", "This is the lowest state found from 12 collinear starts. The list's distances and energies, per Eu, are from rougher runs with fewer k-points, on the structure to which parallel spins first relaxed. With the two compared states relaxed and with the full k-points, this state lies 33 meV per Eu below parallel spins. The list leaves out further states, from −2.8 up.", "In our runs on such 4f spins, the parallel order and the best opposed one mostly lie within a few meV, so a difference this large probably comes from another filling of the 4f orbitals. So the order is in doubt.", "Parallel spins gain 57 meV per Eu by a distortion that changes the crystal's symmetry, to which an opposed order led, and the comparison allows for that. Much of that gain may come from another filling of the f orbitals, and not from the atoms' moves.", "In its magnetic order, a distortion shifts atoms by up to 0.04 Å, which is averaged out in the structure that is given."]}}